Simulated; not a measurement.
{"formula": "Tl2TmInBr6", "space_group": "R3", "property": "band gap", "method": {"name": "HSE06, without phonons or spin–orbit coupling, but for the values that name the coupling", "program": "our DFT code", "known_error": "In our tests on ten halides of Tl or Pb, HSE06 without spin–orbit coupling missed the measured gap by 0.3 eV on average, either way."}, "notes": ["Real 4f levels can lie within the gap, and absorb light below it.", "In our tests on five halides of Tl or Pb, HSE06's gap with the coupling was 0.4 to 1.0 eV narrower than the measured one.", "Coordinates of k are in the reciprocal axes of the conventional cell.", "The remaining notes are on the crystal's structure and ground state.", "Tm is calculated as trivalent, with its 4f electrons held in the core, so their moment and levels are left out. Its PAW file is pslibrary's, regenerated with an added f projector that was set by agreement with VASP.", "Tm's empty 4f level may really lie below the conduction band, and narrow the gap.", "The ground state's values with spin–orbit coupling are our DFT code's without it, plus the changes that VASP finds in r²SCAN, since our DFT code can't add it with our PAW files that hold 4f electrons in the core."], "caution": "The crystal's structure or ground state is in some doubt; see the notes after the results.", "values": {"band_gap_eV": 3.33, "gap_type": "direct", "valence_top_at": "zone-boundary point k = (0, 0, 1.5)", "conduction_bottom_at": "zone-boundary point k = (0, 0, 1.5)", "least_direct_gap_eV": 3.33, "band_gap_with_spin_orbit_eV": 3.13, "least_direct_gap_with_spin_orbit_eV": 3.2}, "structure": {"cell": {"a": 8.247, "c": 17.714}, "sites": [["Tl", "3a", 0, 0, 0], ["Tl", "3a", 0, 0, 0.4747], ["Tm", "3a", 0, 0, 0.7145], ["In", "3a", 0, 0, 0.231], ["Br", "9b", 0.028, 0.4146, 0.4624], ["Br", "9b", 0.0775, 0.6819, 0.2857]], "relaxed_in": "r²SCAN+rVV10", "starting_structure": "a calculated one from the Alexandria database"}, "ground_state": {"method": "r²SCAN+rVV10", "program": "our DFT code", "energy_above_hull_meV_per_atom": 34, "band_gap_eV": 2.82, "band_gap_with_spin_orbit_eV": 2.62, "magnetic_order_without_4f_moments": "none"}, "notes_on_the_results": {"notes": ["The gap with spin–orbit coupling is HSE06's, less the 0.20 eV that the coupling takes from the gap in VASP's r²SCAN on this structure. That is only an estimate, and may be too wide, since VASP's band edges weren't searched for. The least direct gap with it is estimated in the same way. The coupling can't be added in our DFT code, since our PAW files with 4f electrons in the core are only scalar-relativistic.", "The remaining notes are on the crystal's structure and ground state.", "The crystal's relaxation moved far from the starting structure.", "The ground state's band edges weren't searched for again with spin–orbit coupling, so its gap with that may be too wide."]}, "run_times": {"this_property": ["Our DFT code, HSE06 single point with band energies (10 atoms, 3×3×3 k-mesh, bands at 4 k-points): 74 s on 16 vCPUs (AMD EPYC)."]}}